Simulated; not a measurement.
{"material": "amorphous SiO₂/largely crystalline HfO₂ with an oxide layer of Pm", "family": "dipole layers between amorphous silica and largely crystalline hafnia", "design": {"dopant": "Pm", "codopant": null, "share": 50}, "added_cations_1e14_per_cm2": {"Pm": 7.26}, "method": "Learned potentials made this structure. NEP89 quenched the two films, and PET-MAD relaxed them, and then, with every mass set to 25 u, melted the middle of the stack at 5000 K, held it at 3200 K for 4.5 ps, cooled it to 1400 K in 9 ps and then to 100 K, and relaxed it. r²SCAN in our DFT code at 500 eV (PAW, Γ point, dipole correction) then relaxed it for up to 12 steps, towards 0.12 eV/Å. Atoms tagged 0 stayed where the potentials put them, and those tagged 2 moved as one body. The undoped stacks' and crystalline oxides' values were calculated beforehand in our DFT code, with the same PAW files. A threshold shift is the vacuum step of a blank, which is the same stack with a layer of HfO₂, less this stack's. The learned potential is poor for open 4f shells, so it melted La in place of Pm, and only the DFT relaxation tells the two apart. There Pm is trivalent, with its 4f electrons held in the core, so their levels are left out of the gap.", "check_against_measurements": "This method missed its check: for six elements, differences between mean shifts were 0.32 V off, where 0.25 was allowed and predicting no change gives 0.44. That supports a large change's direction, and not its size. The other quantities are unchecked. No measured shift was compared for Pm.", "limits": "There is no silicon channel, gate metal or fixed charge, and the layer was put at the interface by hand. The potentials have no explicit long-range electrostatics. PET-MAD's energies favour large dipoles more than r²SCAN's do, so it probably exaggerates differences between layers. The slab's free faces can set its gap. The melt's height is fixed by an assumed volume for each oxide, which the added thickness mostly repeats.", "note": "This is one small glass. Its step scatters from glass to glass by 0.6 to 1.2 V, depending on the layer, so only the mean of many is a prediction. A state's shares are as our DFT code divides it among the atoms, and another division would give other shares.", "caution": "Some of these results are doubtful; see the notes after them.", "zero_of_the_shifts": "The blank only adds HfO₂ to HfO₂, which should shift nothing, yet its vacuum step lies 0.26 ± 0.05 V from that of the stack with no layer, for an unknown cause. So the zero of these shifts is unsure by about that much, and those from the blank were mostly more negative than the measured ones.", "threshold_shift_of_all_cells_V": {"mean": -0.532, "standard_error": 0.08, "cells": 127, "mean_from_the_stack_with_no_layer": -0.267}, "r2SCAN": {"vacuum_step_hafnia_less_silica_eV": 0.172, "slab_gap_eV": 3.559, "highest_filled_state_shares": {"Si": 0.0, "O": 0.96, "Hf": 0.03, "Pm": 0.02}, "lowest_empty_state_shares": {"Si": 0.31, "O": 0.66, "Hf": 0.0, "Pm": 0.03}, "threshold_shift_V": -1.413, "largest_force_left_eV_per_angstrom": 0.71, "dopants": {"Pm": {"effective_coordination_number": 5.33, "oxygen_bond_angstrom": 2.352, "share_of_its_oxygens_on_Si": 0.5, "share_of_its_oxygens_on_Hf": 0.68}}, "Si_O_Si_bridges": 40, "oxygens_on_one_Si": 16, "O_O_bonds": 0}, "structure_from_the_learned_potentials": {"cell_angstrom": [10.5, 10.5, 29.0], "elements": "Si Si O O O O Si Si O Si Si Si O O Si O O O O O Si Si Si O Si Si O O Si Si O Si O O O O O Si Si O O O O O O O O O O O Si O Si O O O Si O O O Si O O O O O O O O Si Si O O O O O Hf Hf Hf O O O Hf O O O O O Hf O Hf O Hf O O O O Hf O O Hf O Hf Hf Hf O O Hf Hf O Hf O O O O O Hf O O O O O Hf Hf Hf O Hf O Hf O O O O O O Hf O O O O O Hf O Hf Pm Pm O O Pm O O O Pm O O Pm Pm O Pm Pm O O O O", "tags": "11101110100010000010101010011111000100001110011001001010010111100110010111211111121212222121212112221222111211222212111221212112221111222222112111111111111111111111", "positions_angstrom": [[6.647, 9.755, 14.221], [8.336, 0.908, 9.128], [1.864, 5.703, 9.483], [2.651, 1.291, 7.132], [1.615, 0.153, 10.39], [10.224, 1.038, 12.221], [3.877, 7.772, 11.94], [8.625, 1.405, 6.023], [7.741, 6.738, 12.326], [2.862, 2.906, 7.063], [1.826, 6.92, 8.416], [10.411, 3.842, 5.973], [5.349, 7.261, 11.462], [6.499, 3.457, 7.296], [7.624, 4.631, 7.34], [4.256, 3.054, 6.142], [7.015, 5.874, 6.516], [8.949, 10.359, 5.6], [6.785, 9.226, 12.601], [7.37, 8.236, 5.475], [0.077, 10.407, 11.118], [3.783, 0.12, 7.17], [1.786, 4.077, 9.544], [3.461, 9.398, 6.139], [6.826, 7.92, 11.627], [7.291, 8.768, 8.681], [8.755, 1.414, 7.666], [8.983, 4.088, 17.863], [10.445, 7.377, 15.664], [8.929, 3.913, 9.742], [1.337, 7.716, 14.863], [5.155, 3.583, 13.063], [2.096, 7.242, 5.27], [6.136, 8.044, 7.791], [7.091, 1.838, 5.537], [5.539, 3.679, 14.65], [9.135, 4.276, 6.886], [0.604, 6.722, 5.757], [6.324, 7.329, 6.327], [3.176, 3.6, 8.521], [1.199, 0.678, 18.14], [0.09, 8.93, 11.724], [8.248, 2.394, 9.901], [7.843, 4.937, 8.904], [9.776, 2.42, 5.391], [7.454, 8.123, 10.153], [1.664, 8.322, 9.211], [1.421, 3.504, 6.556], [3.222, 7.095, 7.592], [8.797, 4.527, 11.269], [3.409, 7.758, 6.114], [8.639, 8.682, 7.722], [7.729, 5.107, 12.367], [4.869, 7.239, 5.606], [3.57, 9.117, 11.003], [10.0, 7.893, 5.492], [8.78, 8.806, 6.073], [0.99, 4.62, 13.073], [7.026, 10.352, 8.929], [5.327, 2.097, 12.501], [2.182, 3.662, 12.628], [4.158, 8.42, 13.401], [0.064, 3.836, 9.364], [5.224, 0.85, 6.946], [3.758, 9.966, 8.631], [2.177, 2.216, 13.371], [2.133, 3.438, 10.967], [0.204, 5.249, 5.136], [0.657, 6.54, 7.374], [2.616, 9.532, 9.737], [5.748, 2.313, 6.424], [9.479, 0.08, 9.895], [6.445, 4.092, 18.268], [3.553, 8.763, 17.052], [8.149, 2.458, 23.858], [6.473, 9.548, 20.15], [2.5, 2.447, 18.56], [10.27, 0.672, 19.641], [3.166, 8.439, 15.179], [3.782, 0.784, 18.193], [3.952, 2.471, 20.065], [2.899, 5.962, 23.852], [10.42, 4.255, 19.653], [0.091, 2.461, 23.801], [9.258, 6.148, 19.417], [8.151, 5.956, 23.853], [2.893, 9.462, 23.856], [0.045, 7.713, 21.844], [9.296, 7.71, 23.431], [3.916, 6.527, 15.634], [6.709, 9.458, 22.331], [7.652, 5.686, 16.318], [9.297, 0.707, 23.433], [9.053, 1.012, 17.938], [7.822, 4.204, 22.041], [6.355, 1.072, 17.932], [8.224, 4.537, 13.784], [4.043, 0.709, 23.431], [5.295, 0.708, 21.846], [7.824, 0.705, 22.045], [2.516, 9.589, 18.536], [5.296, 7.707, 21.844], [4.043, 7.711, 23.428], [4.045, 4.21, 23.433], [7.808, 2.478, 18.579], [4.007, 9.3, 19.814], [6.609, 7.536, 18.143], [1.46, 5.963, 22.325], [7.598, 5.76, 18.378], [3.882, 3.882, 17.984], [6.709, 5.957, 22.33], [7.823, 7.709, 22.043], [5.295, 4.208, 21.848], [0.046, 0.709, 21.845], [1.218, 9.552, 20.239], [0.092, 5.962, 23.798], [0.063, 7.726, 19.749], [7.881, 0.276, 14.52], [1.187, 2.41, 20.18], [2.573, 7.713, 22.037], [2.574, 0.712, 22.039], [1.386, 7.89, 18.275], [6.708, 2.455, 22.331], [9.314, 4.779, 15.649], [1.457, 9.462, 22.326], [9.327, 9.299, 19.353], [5.196, 0.713, 19.715], [0.087, 9.462, 23.8], [1.46, 2.461, 22.328], [2.898, 2.462, 23.857], [5.288, 0.127, 14.527], [9.769, 8.637, 16.351], [2.508, 10.305, 14.715], [6.498, 2.377, 20.196], [5.334, 9.458, 23.798], [9.296, 4.206, 23.428], [5.34, 2.458, 23.805], [5.342, 5.962, 23.804], [8.145, 9.458, 23.864], [2.574, 4.211, 22.041], [9.202, 2.512, 20.006], [4.991, 4.229, 19.695], [0.046, 4.207, 21.843], [5.359, 7.744, 19.754], [0.892, 1.231, 15.539], [5.945, 6.23, 14.9], [2.642, 6.816, 11.931], [6.519, 5.902, 20.201], [3.628, 0.505, 12.793], [3.7, 4.269, 12.861], [4.112, 6.143, 19.399], [6.206, 4.592, 12.235], [4.778, 1.913, 16.186], [2.558, 2.303, 16.391], [9.668, 2.854, 15.153], [7.885, 9.512, 17.397], [8.517, 2.056, 13.261], [9.586, 6.595, 14.502], [0.443, 6.799, 12.491], [2.56, 5.884, 17.603], [1.199, 4.004, 18.18], [0.197, 6.013, 16.576], [6.672, 8.476, 15.204], [1.155, 5.9, 20.209]]}, "structure_after_r2SCAN": {"cell_angstrom": [10.5, 10.5, 29.0], "elements": "Si Si O O O O Si Si O Si Si Si O O Si O O O O O Si Si Si O Si Si O O Si Si O Si O O O O O Si Si O O O O O O O O O O O Si O Si O O O Si O O O Si O O O O O O O O Si Si O O O O O Hf Hf Hf O O O Hf O O O O O Hf O Hf O Hf O O O O Hf O O Hf O Hf Hf Hf O O Hf Hf O Hf O O O O O Hf O O O O O Hf Hf Hf O Hf O Hf O O O O O O Hf O O O O O Hf O Hf Pm Pm O O Pm O O O Pm O O Pm Pm O Pm Pm O O O O", "tags": "11101110100010000010101010011111000100001110011001001010010111100110010111211111121212222121212112221222111211222212111221212112221111222222112111111111111111111111", "positions_angstrom": [[6.863, 9.604, 14.124], [8.359, 0.907, 9.138], [1.798, 5.698, 9.464], [2.651, 1.291, 7.132], [1.599, 0.146, 10.282], [10.316, 0.785, 12.196], [4.07, 7.696, 11.714], [8.625, 1.405, 6.023], [7.591, 6.593, 12.398], [2.862, 2.906, 7.063], [1.826, 6.92, 8.416], [10.411, 3.842, 5.973], [5.487, 7.342, 11.045], [6.499, 3.457, 7.296], [7.624, 4.631, 7.34], [4.256, 3.054, 6.142], [7.015, 5.874, 6.516], [8.949, 10.359, 5.6], [6.961, 9.169, 12.485], [7.37, 8.236, 5.475], [0.122, 10.25, 11.024], [3.783, 0.12, 7.17], [1.792, 4.069, 9.53], [3.461, 9.398, 6.139], [6.946, 7.843, 11.532], [7.291, 8.768, 8.681], [8.755, 1.414, 7.666], [9.81, 3.675, 17.652], [10.924, 7.121, 15.201], [9.02, 3.938, 9.66], [1.725, 7.455, 14.275], [5.42, 3.585, 13.11], [2.096, 7.242, 5.27], [6.136, 8.044, 7.791], [7.091, 1.838, 5.537], [5.954, 3.996, 14.586], [9.135, 4.276, 6.886], [0.604, 6.722, 5.757], [6.324, 7.329, 6.327], [3.176, 3.6, 8.521], [2.042, 0.301, 17.63], [0.177, 8.72, 11.477], [8.34, 2.417, 9.924], [7.843, 4.937, 8.904], [9.776, 2.42, 5.391], [7.672, 8.082, 10.099], [1.693, 8.318, 9.187], [1.421, 3.504, 6.556], [3.222, 7.095, 7.592], [9.077, 4.831, 11.037], [3.409, 7.758, 6.114], [8.639, 8.682, 7.722], [7.887, 4.988, 12.199], [4.869, 7.239, 5.606], [3.564, 9.14, 11.017], [10.0, 7.893, 5.492], [8.78, 8.806, 6.073], [1.206, 4.429, 13.367], [7.026, 10.352, 8.929], [5.575, 1.948, 13.064], [2.35, 3.508, 12.664], [4.471, 8.223, 13.176], [0.132, 3.752, 9.216], [5.224, 0.85, 6.946], [3.758, 9.966, 8.631], [2.325, 1.979, 13.173], [2.053, 3.583, 11.019], [0.204, 5.249, 5.136], [0.657, 6.54, 7.374], [2.628, 9.533, 9.734], [5.748, 2.313, 6.424], [9.484, 0.03, 9.85], [7.253, 3.656, 17.726], [4.539, 8.481, 16.588], [9.052, 2.042, 23.296], [7.359, 9.111, 19.439], [3.363, 2.064, 18.015], [11.125, 0.229, 19.124], [3.537, 8.114, 14.922], [4.633, 0.434, 17.694], [4.834, 2.107, 19.527], [3.802, 5.546, 23.289], [11.259, 3.794, 19.146], [0.994, 2.045, 23.238], [10.115, 5.816, 18.972], [9.054, 5.54, 23.291], [3.796, 9.046, 23.293], [0.948, 7.297, 21.282], [10.199, 7.294, 22.868], [4.19, 6.215, 15.339], [7.612, 9.042, 21.768], [8.547, 5.216, 15.892], [10.2, 0.291, 22.87], [9.919, 0.594, 17.372], [8.725, 3.788, 21.479], [7.182, 0.702, 17.415], [8.618, 4.232, 13.409], [4.946, 0.293, 22.869], [6.198, 0.292, 21.284], [8.727, 0.289, 21.482], [3.426, 9.239, 18.009], [6.199, 7.291, 21.282], [4.946, 7.294, 22.866], [4.948, 3.794, 22.87], [8.677, 2.046, 18.09], [4.853, 8.917, 19.349], [7.273, 6.974, 17.466], [2.363, 5.546, 21.762], [8.523, 5.288, 17.895], [4.664, 3.553, 17.467], [7.612, 5.54, 21.767], [8.726, 7.293, 21.48], [6.198, 3.792, 21.285], [0.95, 0.293, 21.283], [2.097, 9.129, 19.685], [0.995, 5.546, 23.236], [0.936, 7.35, 19.17], [7.858, 0.343, 14.468], [2.075, 2.044, 19.644], [3.476, 7.297, 21.474], [3.477, 0.296, 21.477], [2.228, 7.566, 17.618], [7.611, 2.039, 21.769], [10.139, 4.484, 14.848], [2.36, 9.046, 21.763], [10.16, 8.907, 18.894], [6.048, 0.34, 19.17], [0.99, 9.046, 23.238], [2.363, 2.045, 21.765], [3.801, 2.046, 23.294], [5.398, -0.296, 14.514], [10.29, 8.321, 16.014], [2.619, 9.922, 14.509], [7.384, 1.952, 19.676], [6.237, 9.042, 23.236], [10.199, 3.79, 22.866], [6.243, 2.042, 23.242], [6.245, 5.546, 23.242], [9.048, 9.042, 23.301], [3.477, 3.795, 21.479], [10.066, 1.986, 19.54], [5.82, 3.874, 19.145], [0.949, 3.791, 21.28], [6.143, 7.319, 19.192], [1.396, 1.057, 15.404], [6.518, 6.244, 15.409], [2.924, 6.648, 11.636], [7.348, 5.515, 19.646], [3.852, 0.32, 12.905], [3.897, 4.059, 12.787], [4.903, 5.767, 18.836], [6.487, 4.203, 11.934], [5.642, 1.791, 15.739], [3.428, 1.889, 15.854], [10.076, 2.485, 14.821], [8.529, 9.18, 17.122], [8.709, 1.86, 13.144], [9.973, 6.47, 14.011], [0.786, 6.687, 12.163], [3.151, 5.413, 17.209], [1.918, 3.495, 17.55], [0.811, 5.737, 16.036], [7.268, 8.352, 15.041], [2.052, 5.48, 19.569]]}, "notes_on_the_results": {"known_limit": "Where our DFT code holds a lanthanide's 4f shell in the core, it uses pslibrary's PAW files with an added f projector. That projector was set by agreement with VASP, so a repeat in VASP isn't wholly independent. "}, "run_times": ["melt and quench of 2 cells with the learned potential PET-MAD, 64 runs (164 atoms): 2,072 to 5,028 s each on 4 vCPUs (AMD EPYC, Intel Xeon).", "r²SCAN relaxation in our DFT code, 128 runs (164 atoms): 156 to 1,005 s each on 16 vCPUs (AMD EPYC, Intel Xeon).", "HSE06 single point in our DFT code, 4 runs (164 atoms): 430 to 716 s each on 16 vCPUs (AMD EPYC, Intel Xeon)."]}